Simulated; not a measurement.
{"material": "amorphous Ge₂₀Te₄₅S₃₅", "nominal_atomic_percent": {"Ge": 20.0, "S": 35.0, "Te": 45.0}, "how_its_cells_were_made": "A learned potential (a NEP) cooled 6 melts of about 100 atoms (starting temperature 1200 K) at 0.7 K/ps, under 0.3 GPa, and another, PET-MAD, annealed them. VASP, in r²SCAN+rVV10 without spin, then relaxed each glass's atoms and volume at 0 K. The melts were cooled under a load, which was chosen to bring six trial glasses near their measured densities. So fast a quench leaves more disorder than a real glass has, and the composition may really crystallise or unmix.", "caution": "Some of these results are doubtful; see the notes after them.", "cell": "Number 1 of 6. One cell's values scatter about the glass's.", "atoms_in_the_cell": {"Ge": 20, "S": 35, "Te": 45}, "structure": {"method": "A learned potential's quench, last relaxed in r²SCAN+rVV10 by our DFT code.", "cubic_cell_side_angstrom": 14.698, "positions_angstrom": {"Ge": [[7.41, 10.72, 4.08], [6.72, 14.05, 5.32], [2.63, 12.21, 1.19], [4.34, 1.15, 7.01], [5.89, 13.21, 8.63], [13.47, 0.98, 7.91], [2.23, 9.09, 14.55], [4.85, 3.92, 14.63], [13.27, 13.73, 5.34], [4.84, 4.51, 7.95], [0.86, 11.14, 5.99], [3.38, 0.54, 14.2], [1.42, 1.63, 8.86], [2.95, 8.7, 11.15], [0.83, 10.48, 2.63], [2.05, 10.0, 8.51], [0.41, 4.05, 3.85], [4.5, 6.77, 13.78], [2.37, 3.06, 1.89], [9.68, 13.06, 3.37]], "S": [[2.36, 2.11, 6.85], [3.94, 13.99, 1.28], [2.91, 11.13, 13.94], [14.5, 9.82, 4.48], [9.4, 11.43, 4.85], [5.91, 14.32, 10.59], [13.59, 1.23, 5.7], [2.45, 7.87, 9.14], [1.85, 2.13, 14.61], [0.45, 8.83, 1.15], [6.28, 5.66, 14.62], [6.84, 8.83, 5.12], [1.42, 8.11, 12.67], [8.43, 0.14, 4.1], [1.44, 2.04, 3.59], [3.17, 4.98, 13.58], [1.43, 5.07, 2.09], [14.24, 2.89, 8.8], [7.58, 13.97, 7.38], [0.43, 12.43, 1.58], [4.56, 3.28, 2.06], [2.76, 10.87, 10.48], [5.78, 12.18, 4.62], [3.95, 8.04, 0.79], [0.8, 13.2, 5.25], [12.17, 12.79, 6.92], [14.68, 10.71, 8.03], [4.94, 8.0, 11.91], [3.04, 10.77, 2.86], [5.13, 0.87, 4.93], [0.38, 14.35, 8.77], [2.95, 10.49, 6.54], [3.9, 13.81, 7.85], [5.8, 2.46, 8.07], [7.41, 10.37, 1.94]], "Te": [[10.12, 7.41, 4.25], [12.56, 3.96, 3.4], [2.98, 4.77, 9.76], [9.0, 4.27, 12.22], [13.76, 11.0, 12.6], [11.69, 1.98, 12.52], [11.26, 8.77, 6.55], [14.36, 0.44, 13.05], [9.48, 2.47, 5.45], [2.97, 2.22, 10.82], [6.88, 5.95, 8.77], [12.52, 2.9, 0.8], [5.61, 1.72, 13.44], [12.41, 8.78, 9.47], [9.29, 3.95, 2.96], [12.73, 13.39, 11.72], [12.85, 4.36, 11.81], [2.2, 14.02, 12.22], [14.09, 4.84, 14.23], [8.51, 12.66, 1.06], [0.79, 5.31, 6.05], [9.76, 0.55, 0.29], [6.5, 4.58, 11.15], [8.22, 14.6, 11.11], [8.41, 8.3, 11.48], [10.17, 11.43, 9.35], [12.03, 7.35, 2.29], [12.15, 13.74, 2.94], [12.68, 6.21, 6.23], [13.74, 6.44, 8.9], [6.63, 5.07, 4.63], [9.01, 12.02, 11.74], [8.64, 8.15, 14.3], [7.87, 2.28, 1.28], [10.58, 3.09, 9.29], [6.66, 7.35, 3.14], [8.3, 9.82, 7.97], [10.58, 6.93, 10.61], [9.95, 5.78, 14.58], [5.99, 10.66, 9.19], [10.06, 4.72, 7.05], [10.99, 0.48, 8.3], [4.05, 5.5, 5.7], [11.51, 9.77, 13.66], [11.74, 10.09, 1.67]]}}, "density": {"method": "The volume that VASP's r²SCAN+rVV10 gave after the learned potential's quench.", "known_error": "It was about 4% under the measured density in 32 chalcogenide glasses and films.", "g_per_cm3": 4.35}, "thermal_conductivity": {"method": "Calculated by the harmonic theory of Allen and Feldman, in r²SCAN+rVV10 without spin, by our plane-wave PAW DFT code. That relaxed the cell's atoms again at its volume, to 0.003 eV/Å, and found its force constants by perturbation theory, at 300 eV and Γ. They were interpolated to 4×4×4 wavevectors. The long-ranged forces of the Born charges are left out in this cell, where the filled and empty levels at that k-point, which may be a defect's, lie within 0.5 eV, and the levels there are smeared by 0.05 eV. A mode's diffusivity sums its couplings to the others by the heat flux, and we gave that sum's delta function a Gaussian's standard deviation of 0.41 meV, which is four spacings of the lower half of the modes. The modes have Bose–Einstein statistics, and the structure is frozen at every temperature. Anharmonicity, the long free paths of sound waves, any electrons' heat and a film's interfaces are left out.", "known_error": "It usually reads low, and it failed its check on changes. For about 35 chalcogenide glasses and films at room temperature, it gave a median of about 0.75 of the measured value, and 0.6 to 1.15 for eight in ten. Most bulk selenides read about 0.7, as did Ge₂Sb₂Te₅, the best-measured film, while one laboratory's films and two Te-rich glasses mostly read high. It followed the changes among bulk Ge–Ga–Se glasses, but among like tellurides it did worse than assuming none. Other temperatures are unchecked, and many such glasses soften or crystallise below 600 K.", "at_300_k_w_per_m_k": 0.14, "along_x_y_and_z_at_300_k_w_per_m_k": [0.116, 0.139, 0.164], "by_temperature_w_per_m_k": {"100 K": 0.126, "150 K": 0.133, "200 K": 0.137, "250 K": 0.139, "300 K": 0.14, "400 K": 0.141, "500 K": 0.141, "600 K": 0.142}, "notes_on_the_results": {"cautions": ["It had an imaginary mode of 13.4 cm⁻¹ at Γ, and was pushed along that and relaxed again."]}}, "notes_on_the_results": {"caution": ["Some or all of this glass's cells have partly unmixed, into domains about as wide as a cell. So the values can depend on the cell's size, and needn't be a uniform glass's. "]}, "run_times": ["r²SCAN+rVV10 relaxation, perturbation theory and Allen–Feldman sums in our DFT code (100 atoms): 1,576 s on 16 vCPUs (AMD EPYC)."]}